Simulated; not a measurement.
{"formula": "CsTlMn2Cl6", "space_group": "C2/c", "property": "relaxed structure and formation energy", "method": {"name": "r²SCAN+U+rVV10 (U = 1.7 eV on Mn)", "program": "our DFT code", "known_error": "On oxides and halides with a U in our tests, it missed measured formation enthalpies by 0.03 eV per atom and volumes by 2% on average."}, "notes": ["A learned potential took the relaxation's first steps, and DFT finished it. No distortion of lower symmetry was looked for, except any that an order of spins or orbitals brings, so the crystal may be unstable against one.", "The values with spin–orbit coupling rest on a further run, with no atom moved and the spins started along c. All the others leave it out. In our tests on six compounds, our DFT code and VASP differed by 0.01 eV per atom on average in the coupling's effect on the formation energy.", "The hull is built from a list of measured and predicted phases of these elements, in the same method. Most of those were relaxed by a learned potential and then loosely by DFT, which in a few left the potential's cell as it was.", "The energies of the metals with a U, and of O₂, F₂ and Cl₂, each have a shift that is fitted to measured formation enthalpies.", "A label such as Cl1 counts that element's sites, in the structure's order.", "The formation energy is relative to bcc Cs, hcp Tl, Mn's fitted energy and Cl₂'s fitted energy.", "Our list of phases has no other structure of this formula, so none was compared.", "In our tests on five chlorides and bromides, the gap in r²SCAN with a U was up to 1.5 eV too narrow.", "With spin–orbit coupling a gap in r²SCAN+U+rVV10 is usually too narrow, so it needn't be nearer the real one than the gap without.", "r²SCAN+U+rVV10 can choose the wrong magnetic order, or give one to a crystal that really has none."], "caution": "Some of these results are doubtful; see the notes after them.", "structure": {"cell": {"a": 14.392, "b": 12.05, "c": 7.34, "beta": 107.11}, "sites": [["Cs", "4e", 0, 0.2004, 0.25], ["Tl", "4e", 0, 0.6421, 0.25], ["Mn", "8f", 0.2227, 0.0829, 0.7564], ["Cl", "8f", 0.1094, 0.4402, 0.1571], ["Cl", "8f", 0.1348, 0.0313, -0.0171], ["Cl", "8f", 0.1899, 0.2688, 0.6797]], "relaxed_in": "r²SCAN+U+rVV10 (U = 1.7 eV on Mn)", "before_relaxation": {"source": "a calculated one from the Alexandria database", "space_group": "C2/c", "cell": {"a": 14.313, "b": 13.644, "c": 7.455, "beta": 102.46}, "sites": [["Cs", "4e", 0, 0.1835, 0.25], ["Tl", "4e", 0, 0.5996, 0.25], ["Mn", "8f", 0.2149, 0.0878, 0.7662], ["Cl", "8f", 0.1194, 0.4097, 0.1689], ["Cl", "8f", 0.1466, 0.0247, 0.0163], ["Cl", "8f", 0.1475, 0.2387, 0.6799]]}}, "values": {"formation_energy_eV_per_atom": -1.624, "energy_above_hull_meV_per_atom": 107, "band_gap_eV": 4.18, "gap_is_direct": true, "least_direct_gap_eV": 4.18, "density_g_per_cm3": 3.6, "volume_Å3_per_atom": 30.42, "magnetic_order": "antiferromagnetic", "kind_of_order_is_decided_in_this_method": true, "net_moment_μB_per_formula_unit": 0.0, "formation_energy_with_spin_orbit_eV_per_atom": -1.607, "band_gap_with_spin_orbit_eV": 3.98, "dimensions_of_bonding": 3, "is_polar": false, "nearest_neighbours_Å": {"Mn–Cl": 2.32, "Tl–Cl": 3.08, "Cs–Cl": 3.45}, "neighbours": {"Cs": "8 Cl at 3.45 to 3.74 Å [2 more Cl at 4.36 Å]", "Tl": "6 Cl (2 at 3.08, 2 at 3.10 and 2 at 3.12 Å)", "Mn": "4 Cl at 2.32 to 2.46 Å [MnCl₄ tetrahedron, angles 100 to 119°]", "Cl1": "1 Mn at 2.33 Å, 2 Tl at 3.08 and 3.10 Å and 1 Cs at 3.45 Å", "Cl2": "2 Mn at 2.45 and 2.46 Å (117° apart) and 2 Cs at 3.54 and 3.74 Å", "Cl3": "1 Mn at 2.32 Å, 1 Tl at 3.12 Å (Mn–Cl–Tl 115°) and 1 Cs at 3.61 Å"}, "lowest_mixture_of_other_formulas": [{"formula": "CsMnCl3", "space_group": "R-3m", "share_of_atoms": 0.5, "formation_energy_eV_per_atom": -1.982, "structure_is_from": "the Materials Project"}, {"formula": "TlMnCl3", "space_group": "Pnma", "share_of_atoms": 0.5, "formation_energy_eV_per_atom": -1.48, "structure_is_from": "the Materials Project"}], "energy_above_that_mixture_meV_per_atom": 107}, "notes_on_the_results": {"notes": ["In a separate calculation of its elastic constants at 0 K, a strain lowered the structure's energy, so it came out mechanically unstable. These values are for it undistorted.", "The crystal's relaxation moved far from the starting structure.", "Occupations of the d shells' natural orbitals, out of 1 for each spin, with U = 1.7 eV on Mn: Mn, majority 1.00 × 2, 0.99 × 3 and minority 0.09, 0.07 × 2, 0.03 × 2.", "The band gap is direct, at the zone-boundary point k = (1, 0, 0). Here k is in the reciprocal axes of the conventional cell."]}, "run_times": {"relaxation_and_ground_state": ["The learned potential PET-OMat, first guess at the structure, which DFT may not use (20 atoms): 10 s on 4 vCPUs (AMD EPYC).", "Our DFT code, r²SCAN+U+rVV10 single point, 20 runs (spin-polarised): from 19 s (20 atoms, 24 k-points, light settings) to 2.2 min (20 atoms, 75 k-points) on 16 vCPUs, summing to 15 min.", "Our DFT code, r²SCAN+U+rVV10 single point (20 atoms, 12 k-points, spin-polarised): 2.1 min on 4 vCPUs (Intel Xeon).", "Our DFT code, r²SCAN+U+rVV10 relaxation, 2 runs (20 atoms, spin-polarised): 81 s (18 k-points, 2 steps) and 6.7 min (12 k-points, 23 steps) on 16 vCPUs (Intel Xeon).", "Our DFT code, r²SCAN+U+rVV10 single point with band energies, 2 runs (20 atoms, 75 k-points, spin-polarised): 2.3 min (bands at 11 k-points) and 3.2 min (bands at 56 k-points) on 16 vCPUs.", "Our DFT code, r²SCAN+U+rVV10+SOC single point with band energies (20 atoms, 12 k-points, bands at 10 k-points): 4.8 min on 16 vCPUs (AMD EPYC).", "Our DFT code, r²SCAN+U+rVV10+SOC single point with band energies (20 atoms, 12 k-points, with a search for the band edges): 46 min on 32 vCPUs (AMD EPYC).", "Together these used 33 vCPU-hours."]}}